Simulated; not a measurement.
{"formula": "La2VIr3P4", "space_group": "P-4m2", "property": "Bader charges", "method": {"name": "r²SCAN, with Bader's analysis of the density", "program": "our DFT code", "known_error": "In our tests on over 100 crystals, our DFT code's and VASP's mean charges of an element differed by 0.01 e in the median, and by about 0.3 e at most, in perchlorates, where our DFT code's match a calculation with all the electrons."}, "notes": ["Sites are numbered by element in the order of the structure's list, and are given only where an element's atoms differ by 0.05 e or more.", "A Bader charge is not an oxidation state: in a salt it's usually smaller, and in an alloy it also counts how the atoms share the space.", "Our own script averages the atoms' charges, and gives any maximum of the density on a bond between two like atoms of a non-metal or metalloid to those atoms.", "Electrons between the atoms, as in an electride, count as an atom's unless the density has a maximum there.", "The values leave out spin–orbit coupling.", "The remaining notes are on the crystal's structure and ground state.", "r²SCAN can give a metal moments that are too large, or that the real one lacks, and can choose the wrong order."], "values": {"mean_charges_e": {"La": 1.59, "V": 1.03, "Ir": -0.73, "P": -0.5}, "charges_of_unlike_sites_e": {"Ir1": -0.81, "Ir2": -0.69, "P1": -0.18, "P2": -0.17, "P3": -0.83}, "mean_basin_volumes_Å3": {"La": 19.6, "V": 11.5, "Ir": 19.6, "P": 16.0}}, "structure": {"cell": {"a": 4.244, "c": 9.623}, "sites": [["La", "2g", 0, 0.5, 0.2617], ["V", "1a", 0, 0, 0], ["Ir", "1b", 0.5, 0.5, 0], ["Ir", "2g", 0, 0.5, 0.6084], ["P", "1c", 0.5, 0.5, 0.5], ["P", "1d", 0, 0, 0.5], ["P", "2g", 0, 0.5, 0.87]], "relaxed_in": "r²SCAN", "starting_structure": "a calculated one from the Alexandria database"}, "ground_state": {"method": "r²SCAN", "program": "our DFT code", "energy_above_hull_meV_per_atom": 24, "magnetic_order": "antiferromagnetic"}, "run_times": {"this_property": ["Our DFT code, r²SCAN single point with Bader charges (20 atoms, 256 k-points, spin-polarised): 49 s on 16 vCPUs (AMD EPYC)."]}}